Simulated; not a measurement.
{"formula": "Ag5Sb", "space_group": "Cmmm", "property": "relaxed structure and formation energy", "method": {"name": "r²SCAN", "program": "dft", "known_error": "On alloys and other crystals with few anions or none in our tests, it missed measured formation enthalpies by 0.05 eV per atom and volumes by 1.5% on average. Its competing phases and elements may have used any of our builds. Put on one zero, their energies agreed within 0.13 meV per atom in nine of ten, but about one magnetic run in fifty ended in another state."}, "notes": ["A learned potential took the relaxation's first steps, and DFT finished it. No distortion of lower symmetry was looked for, except any that an order of spins or orbitals brings, so the crystal may be unstable against one.", "The values with spin–orbit coupling rest on a further run, with no atom moved. All the others leave it out.", "The hull is built from a list of measured and predicted phases of these elements, in the same method. Most of those were relaxed by a learned potential and then loosely by DFT, which in a few left the potential's cell as it was.", "In our tests the cohesive energies of 22 transition metals missed by 0.4 eV per atom on average, and a compound carries its elements' errors in proportion.", "The states at the Fermi level are averaged over about 0.1 eV.", "A label such as Ag1 counts that element's sites, in the structure's order.", "The formation energy is relative to fcc Ag and rhombohedral Sb.", "Our list of phases has no other structure of this formula, so none was compared."], "values": {"formation_energy_eV_per_atom": 0.037, "energy_above_hull_meV_per_atom": 37, "cohesive_energy_eV_per_atom": 2.78, "band_gap_eV": 0.0, "states_at_fermi_level_per_eV_per_atom": 0.27, "unenhanced_sommerfeld_coefficient_mJ_per_K2_per_mol_of_atoms": 0.63, "density_g_per_cm3": 9.82, "volume_Å3_per_atom": 18.64, "magnetic_order": "none", "formation_energy_with_spin_orbit_eV_per_atom": 0.039, "band_gap_with_spin_orbit_eV": 0.0, "states_at_fermi_level_with_spin_orbit_per_eV_per_atom": 0.27, "dimensions_of_bonding": 3, "is_polar": false, "nearest_neighbours_Å": {"Ag–Ag": 2.89, "Ag–Sb": 2.96}, "neighbours": {"Ag1": "4 Sb at 2.96 Å and 8 Ag (4 at 3.02 and 4 at 3.03 Å) [cuboctahedron]", "Ag2": "10 Ag at 2.89 to 3.03 Å and 2 Sb at 3.04 Å [cuboctahedron]", "Ag3": "10 Ag at 2.91 to 3.02 Å and 2 Sb at 3.02 Å [cuboctahedron]", "Sb": "12 Ag (4 at 2.96, 4 at 3.02 and 4 at 3.04 Å) [cuboctahedron]"}, "lowest_mixture_of_other_formulas": [{"formula": "Ag", "share_of_atoms": 0.833}, {"formula": "Sb", "share_of_atoms": 0.167}], "energy_above_that_mixture_meV_per_atom": 37}, "structure": {"cell": {"a": 4.179, "b": 12.781, "c": 4.188}, "sites": [["Ag", "2a", 0, 0, 0], ["Ag", "4i", 0, 0.3279, 0], ["Ag", "4j", 0, 0.1703, 0.5], ["Sb", "2c", 0.5, 0, 0.5]], "relaxed_in": "r²SCAN", "before_relaxation": {"source": "a calculated one from the Alexandria database", "space_group": "Cmmm", "cell": {"a": 4.286, "b": 12.838, "c": 4.179}, "sites": [["Ag", "2a", 0, 0, 0], ["Ag", "4i", 0, 0.329, 0], ["Ag", "4j", 0, 0.1693, 0.5], ["Sb", "2c", 0.5, 0, 0.5]]}}, "notes_on_the_results": {"notes": ["The relaxed crystal is itself among the listed phases, one from Alexandria.", "No lower state came from starting with parallel or opposed spins."]}, "run_times": {"relaxation_and_ground_state": ["The learned potential PET-MAD, first guess at the structure, which DFT may not use (6 atoms): 10 s on 4 vCPUs (Intel Xeon).", "r²SCAN single point, 9 runs: from 6 s (6 atoms, 270 k-points, light settings) to 28 s (12 atoms, 144 k-points, spin-polarised, light settings) on 4 vCPUs, summing to 1.9 min.", "r²SCAN single point, 2 runs (12 atoms, 144 k-points, spin-polarised, light settings): 6 to 19 s each on 16 vCPUs.", "r²SCAN relaxation (6 atoms, 324 k-points, 7 steps): 23 s on 4 vCPUs (Intel Xeon Platinum 8259CL).", "r²SCAN relaxation (6 atoms, 768 k-points, 6 steps): 18 s on 16 vCPUs (AMD EPYC).", "r²SCAN single point with band energies (6 atoms, 400 k-points, bands at 318 k-points): 12 s on 4 vCPUs (AMD EPYC 9R45).", "r²SCAN single point with density of states (6 atoms, 300 k-points, 2,400-point k-mesh for the density of states): 15 s on 4 vCPUs (AMD EPYC).", "r²SCAN+SOC single point with density of states (6 atoms, 300 k-points, 2,400-point k-mesh for the density of states): 23 s on 16 vCPUs (Intel Xeon).", "Together these used 29 vCPU-minutes."]}}